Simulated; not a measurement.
{"formula": "BaAg", "space_group": "Cmcm", "property": "Bader charges", "method": {"name": "r²SCAN, with Bader's analysis of the density", "program": "our DFT code", "known_error": "In our tests on over 100 crystals, our DFT code's and VASP's mean charges of an element differed by 0.01 e in the median, and by about 0.3 e at most, in perchlorates, where our DFT code's match a calculation with all the electrons."}, "notes": ["A Bader charge is not an oxidation state: in a salt it's usually smaller, and in an alloy it also counts how the atoms share the space.", "Our own script averages the atoms' charges, and gives any maximum of the density on a bond between two like atoms of a non-metal or metalloid to those atoms.", "Electrons between the atoms, as in an electride, count as an atom's unless the density has a maximum there."], "structure": {"cell": {"a": 4.69, "b": 12.547, "c": 4.954}, "sites": [["Ba", "4c", 0, 0.1376, 0.25], ["Ag", "4c", 0, 0.4345, 0.25]], "relaxed_in": "r²SCAN", "starting_structure": "a calculated one from the Alexandria database"}, "values": {"mean_charges_e": {"Ba": 1.11, "Ag": -1.11}, "mean_basin_volumes_Å3": {"Ba": 34.1, "Ag": 38.8}}, "ground_state": {"method": "r²SCAN", "program": "our DFT code", "energy_above_hull_meV_per_atom": 5, "magnetic_order": "none"}, "notes_on_the_results": {"notes": ["The remaining notes are on the crystal's structure and ground state.", "The crystal lies 5 meV per atom above another structure of this formula, a measured one (COD 2105337) in space group Pnma."]}, "run_times": {"this_property": ["Our DFT code, r²SCAN single point with Bader charges (4 atoms, 1,512 k-points): 27 s on 4 vCPUs (AMD EPYC)."]}}